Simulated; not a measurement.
{"series": "addition to dangling bonds, as the site changes (reaction: GeH₂(g) → GeH₂*; crystal: Ge; face: (001)-2×1; cover of the other sites: none)", "what_changes": "the site", "about": "These values are gathered from the members' own records, and the series may have further members that aren't given here. A pair of members is compared in the methods that have both. The methods disagree on it if two put it in opposite orders, each by more than any stated margin, and it's otherwise too close to tell if one is within that margin. Signs are counted likewise. A percentage is null where the mean size is within the margin. Agreement between methods doesn't show that they're right.", "quantities": [{"quantity": "the largest rise on the whole way from the reactants to the products, any desorption included, in eV", "methods_and_checks": ["Plane-wave PAW DFT on slabs in the DFT code, with no zero-point terms. A learned potential proposed the structures, r²SCAN+rVV10 converged them, and any other method is a single point on those. This sort of step missed our check against measurements. Against the measured activation energy of acetylene's sticking on Si(001), with zero-point terms added and the lowest of our mechanisms, r²SCAN+rVV10 was 0.50 eV too low (311% of its size). On the same structures the error was 0.48 eV (302%) in HSE06-D3(BJ), 0.41 eV (255%) in rev-vdW-DF2, 0.01 eV (6%) in RPBE. An apparent activation energy of sticking is only a rough measure of the saddle's energy from the gas. RPBE has no dispersion term, so can put a state that dispersion binds, as it does a large adsorbed molecule, far too high. The methods' agreement is therefore also counted without it."], "members": [{"member": "at neighbouring atoms of two dimers in one row (bare Ge and bare Ge)", "note": "No saddle was found.", "r²SCAN+rVV10": 0.0}, {"member": "at the two atoms of one dimer (bare Ge and bare Ge)", "note": "No saddle was found.", "r²SCAN+rVV10": 0.0}]}, {"quantity": "the reaction energy, in eV", "methods_and_checks": ["Plane-wave PAW DFT on slabs in the DFT code, with no zero-point terms. A learned potential proposed the structures, r²SCAN+rVV10 converged them, and any other method is a single point on those. This sort of step missed our check against measurements. Against the measured activation energy of acetylene's sticking on Si(001), with zero-point terms added and the lowest of our mechanisms, r²SCAN+rVV10 was 0.50 eV too low (311% of its size). On the same structures the error was 0.48 eV (302%) in HSE06-D3(BJ), 0.41 eV (255%) in rev-vdW-DF2, 0.01 eV (6%) in RPBE. An apparent activation energy of sticking is only a rough measure of the saddle's energy from the gas. RPBE has no dispersion term, so can put a state that dispersion binds, as it does a large adsorbed molecule, far too high. The methods' agreement is therefore also counted without it."], "members": [{"member": "at neighbouring atoms of two dimers in one row (bare Ge and bare Ge)", "r²SCAN+rVV10": -2.55, "HSE06-D3(BJ)": -2.48, "rev-vdW-DF2": -2.15, "RPBE": -1.75}, {"member": "at the two atoms of one dimer (bare Ge and bare Ge)", "r²SCAN+rVV10": -2.58, "HSE06-D3(BJ)": -2.51, "rev-vdW-DF2": -2.04, "RPBE": -1.64}], "agreement": {"margin": 0.03, "all methods but RPBE": {"on_each_member's_sign": {"agree": 2, "disagree": 0}, "on_each_pair's_order": {"agree": 0, "disagree": 0, "too_close_to_tell": 1}}, "all methods": {"on_each_member's_sign": {"agree": 2, "disagree": 0}, "on_each_pair's_order": {"agree": 0, "disagree": 0, "too_close_to_tell": 1}}, "HSE06-D3(BJ) against r²SCAN+rVV10": {"on_each_member's_sign": {"agree": 2, "disagree": 0}, "on_each_pair's_order": {"agree": 0, "disagree": 0, "too_close_to_tell": 1}, "mean_difference": 0.07, "mean_absolute_difference_as_percent_of_the_mean_size": 2.7, "mean_absolute_difference_in_changes_between_members_as_percent_of_their_mean_size": 0.0}, "rev-vdW-DF2 against r²SCAN+rVV10": {"on_each_member's_sign": {"agree": 2, "disagree": 0}, "on_each_pair's_order": {"agree": 0, "disagree": 0, "too_close_to_tell": 1}, "mean_difference": 0.47, "mean_absolute_difference_as_percent_of_the_mean_size": 18.3, "mean_absolute_difference_in_changes_between_members_as_percent_of_their_mean_size": 466.7}, "RPBE against r²SCAN+rVV10": {"on_each_member's_sign": {"agree": 2, "disagree": 0}, "on_each_pair's_order": {"agree": 0, "disagree": 0, "too_close_to_tell": 1}, "mean_difference": 0.87, "mean_absolute_difference_as_percent_of_the_mean_size": 33.9, "mean_absolute_difference_in_changes_between_members_as_percent_of_their_mean_size": 466.7}}}]}